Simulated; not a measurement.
{"material": "amorphous SiO₂/largely crystalline HfO₂ with an oxide layer of 75% V and 25% W", "family": "dipole layers between amorphous silica and largely crystalline hafnia", "design": {"dopant": "W", "codopant": "V", "share": 75}, "added_cations_1e14_per_cm2": {"V": 5.44, "W": 1.81}, "method": "Learned potentials made this structure. NEP89 quenched the two films, and PET-MAD relaxed them, and then, with every mass set to 25 u, melted the middle of the stack at 5000 K, held it at 3200 K for 4.5 ps, cooled it to 1400 K in 9 ps and then to 100 K, and relaxed it. r²SCAN at 500 eV (PAW, Γ point, dipole correction) then relaxed it for up to 12 steps, towards 0.12 eV/Å. Atoms tagged 0 stayed where the potentials put them, and those tagged 2 moved as one body. The undoped stacks' and crystalline oxides' values were calculated beforehand in the DFT code, with the same PAW files. A threshold shift is the vacuum step of a blank, which is the same stack with a layer of HfO₂, less this stack's.", "check_against_measurements": "This method missed its check: for six elements, differences between mean shifts were 0.32 V off, where 0.25 was allowed and predicting no change gives 0.44. That supports a large change's direction, and not its size. The other quantities are unchecked. No measured shift was compared for V. No measured shift was compared for W.", "limits": "There is no silicon channel, gate metal or fixed charge, and the layer was put at the interface by hand. The potentials have no explicit long-range electrostatics. PET-MAD's energies favour large dipoles more than r²SCAN's do, so it probably exaggerates differences between layers. The slab's free faces can set its gap. The melt's height is fixed by an assumed volume for each oxide, which the added thickness mostly repeats.", "note": "This is one small glass. Its step scatters from glass to glass by 0.6 to 1.2 V, depending on the layer, so only the mean of many is a prediction. A state's shares are as the DFT code divides it among the atoms, and another division would give other shares.", "zero_of_the_shifts": "The blank only adds HfO₂ to HfO₂, which should shift nothing, yet its vacuum step lies 0.26 ± 0.05 V from that of the stack with no layer, for an unknown cause. So the zero of these shifts is unsure by about that much, and those from the blank were mostly more negative than the measured ones. This layer's mean shift is negative from the blank and positive from the stack with no layer, so the calculation doesn't show which way it moves a threshold.", "threshold_shift_of_all_cells_V": {"mean": -0.19, "standard_error": 0.072, "cells": 119, "mean_from_the_stack_with_no_layer": 0.081}, "r2SCAN": {"vacuum_step_hafnia_less_silica_eV": -0.796, "slab_gap_eV": 1.586, "highest_filled_state_shares": {"Si": 0.0, "O": 0.96, "Hf": 0.04, "V": 0.0, "W": 0.0}, "lowest_empty_state_shares": {"Si": 0.01, "O": 0.29, "Hf": 0.01, "V": 0.59, "W": 0.1}, "threshold_shift_V": -1.136, "largest_force_left_eV_per_angstrom": 0.077, "dopants": {"V": {"effective_coordination_number": 3.48, "oxygen_bond_angstrom": 1.705, "share_of_its_oxygens_on_Si": 0.33, "share_of_its_oxygens_on_Hf": 0.42}, "W": {"effective_coordination_number": 4.08, "oxygen_bond_angstrom": 1.818, "share_of_its_oxygens_on_Si": 0.2, "share_of_its_oxygens_on_Hf": 0.3}}, "Si_O_Si_bridges": 40, "oxygens_on_one_Si": 16, "O_O_bonds": 0}, "structure_from_the_learned_potentials": {"cell_angstrom": [10.5, 10.5, 30.0], "elements": "Si O O O O Si Si O O O Si O Si O O Si Si O Si Si O O O O O O O Si O O Si O O O O O O O Si O Si Si O O Si O Si O O O O Si O O O O Si O O O Si O O Si O O Si O O Si Si Si O Hf Hf O O O O O O O O Hf O Hf O O O O O Hf O Hf O Hf O O O O O Hf Hf O O Hf Hf O O O O O Hf Hf O O O O Hf Hf O O O O Hf Hf O O O O Hf Hf O O Hf Hf O Hf Hf O O O Hf O O O V O O V V O V O O V O O V O O O O O W O O W O O O O O", "tags": "00000101101101110010101010110010110000110110010101101101111000011010010022122212111111222121212112212111221211122211112212211211122222211221221111111111111111111111111111111", "positions_angstrom": [[2.89, 8.423, 5.67], [7.888, 6.806, 6.018], [8.286, 2.009, 6.996], [9.665, 8.575, 5.522], [4.387, 8.602, 5.094], [7.19, 0.926, 10.795], [6.776, 9.222, 8.551], [4.325, 3.72, 9.437], [6.572, 7.016, 14.757], [8.072, 8.752, 7.687], [3.102, 8.233, 15.716], [2.348, 4.811, 13.295], [1.938, 3.24, 6.737], [6.77, 10.312, 9.703], [3.269, 7.127, 14.515], [7.886, 4.575, 9.077], [1.843, 8.073, 8.211], [3.144, 2.26, 6.257], [7.463, 6.225, 15.846], [1.388, 6.0, 6.212], [6.435, 2.284, 10.361], [4.971, 0.527, 5.505], [10.245, 8.573, 15.687], [1.742, 9.541, 5.312], [7.014, 5.434, 10.12], [8.966, 5.626, 8.206], [7.87, 4.476, 13.392], [7.175, 3.552, 14.55], [0.643, 9.047, 7.67], [0.4, 2.81, 6.433], [9.748, 2.052, 9.884], [2.182, 4.626, 5.974], [4.501, 6.557, 10.527], [0.262, 2.459, 11.015], [7.006, 9.18, 5.26], [5.868, 2.868, 5.949], [1.496, 6.551, 7.743], [10.315, 5.756, 5.914], [2.895, 6.763, 10.634], [8.147, 9.092, 13.76], [8.16, 8.385, 6.093], [5.777, 1.217, 13.475], [4.267, 0.936, 13.03], [10.125, 0.452, 6.042], [8.85, 5.644, 6.583], [8.912, 3.416, 9.507], [0.329, 9.528, 6.132], [2.29, 7.98, 9.74], [4.987, 1.571, 8.008], [6.795, 0.655, 12.336], [2.392, 7.141, 12.104], [9.874, 1.693, 7.014], [8.766, 1.006, 10.628], [4.2, 1.192, 10.3], [2.157, 7.042, 5.234], [6.383, 7.844, 9.311], [6.103, 6.76, 10.431], [2.275, 5.335, 10.173], [5.333, 8.98, 13.436], [5.635, 9.435, 7.424], [4.702, 1.822, 6.416], [6.578, 3.609, 8.31], [3.113, 8.473, 7.287], [2.234, 6.39, 13.522], [6.149, 0.558, 14.918], [1.97, 3.516, 8.322], [2.744, 3.868, 9.717], [10.328, 1.296, 8.499], [8.047, 4.34, 6.119], [5.097, 2.296, 9.439], [7.188, 3.207, 6.841], [5.518, 9.542, 5.811], [3.415, 2.072, 23.078], [10.414, 0.601, 24.471], [9.989, 3.082, 16.374], [6.91, 2.071, 23.082], [5.159, 4.558, 24.848], [5.165, 7.0, 24.899], [4.657, 6.87, 18.55], [5.166, 9.808, 24.844], [8.547, 3.948, 17.703], [0.28, 1.195, 15.672], [5.836, 4.64, 18.786], [3.538, 9.822, 20.79], [6.702, 8.651, 19.039], [10.082, 10.1, 17.087], [10.411, 4.599, 22.891], [10.409, 7.322, 23.086], [10.42, 9.85, 22.887], [2.453, 9.647, 15.081], [1.667, 9.805, 24.842], [0.407, 6.47, 16.49], [3.412, 4.6, 22.892], [4.841, 2.266, 19.655], [10.412, 2.074, 23.085], [6.979, 4.38, 20.766], [3.445, 2.714, 18.368], [3.413, 7.32, 23.088], [8.66, 4.559, 24.846], [7.008, 2.685, 19.323], [6.917, 7.318, 23.079], [1.837, 1.661, 18.778], [8.386, 7.385, 18.992], [1.637, 9.041, 21.1], [1.667, 1.747, 24.894], [3.415, 0.601, 24.469], [1.114, 3.392, 12.565], [8.658, 7.003, 24.906], [4.55, 8.502, 16.399], [6.069, 2.524, 16.952], [8.413, 0.535, 20.468], [3.419, 9.845, 22.887], [6.913, 5.852, 24.475], [8.661, 3.189, 23.373], [5.145, 8.641, 21.318], [9.68, 9.176, 18.815], [3.043, 1.236, 20.379], [0.746, 4.567, 16.421], [6.912, 0.603, 24.473], [8.662, 8.438, 23.37], [8.669, 3.362, 21.151], [1.66, 4.555, 24.847], [8.666, 9.812, 24.838], [5.174, 3.441, 21.209], [9.09, 2.185, 19.547], [1.662, 8.436, 23.37], [8.661, 8.542, 21.157], [1.372, 0.044, 17.794], [8.744, 1.247, 17.558], [5.16, 1.752, 24.901], [5.162, 3.191, 23.373], [5.166, 8.437, 23.372], [1.656, 6.997, 24.9], [6.913, 9.848, 22.89], [10.408, 5.851, 24.476], [6.861, 9.716, 20.777], [0.22, 2.742, 18.27], [1.663, 3.189, 23.371], [3.41, 5.85, 24.478], [0.321, 1.197, 20.232], [8.66, 1.751, 24.9], [6.914, 4.596, 22.891], [10.273, 9.818, 20.716], [8.056, 9.742, 16.321], [2.043, 7.558, 16.727], [6.788, 4.675, 15.767], [9.474, 5.209, 13.377], [9.995, 6.61, 18.168], [5.94, 0.172, 17.668], [1.932, 0.848, 14.968], [6.641, 8.115, 13.397], [9.1, 6.921, 12.83], [5.03, 8.332, 18.137], [3.824, 9.269, 18.9], [10.28, 3.819, 14.201], [6.808, 3.831, 17.705], [1.816, 1.664, 13.36], [5.424, 0.544, 20.467], [3.132, 1.161, 11.667], [0.268, 9.321, 12.952], [6.624, 7.268, 11.878], [7.769, 6.047, 20.242], [5.97, 2.815, 13.784], [2.611, 2.966, 11.112], [9.813, 8.28, 13.872], [9.015, 6.096, 15.35], [7.336, 6.767, 17.323], [7.077, 0.718, 16.511], [0.692, 6.655, 14.144], [10.237, 4.884, 11.953], [2.929, 1.716, 15.816], [8.148, 2.487, 15.298], [2.26, 10.399, 11.376]]}, "structure_after_r2SCAN": {"cell_angstrom": [10.5, 10.5, 30.0], "elements": "Si O O O O Si Si O O O Si O Si O O Si Si O Si Si O O O O O O O Si O O Si O O O O O O O Si O Si Si O O Si O Si O O O O Si O O O O Si O O O Si O O Si O O Si O O Si Si Si O Hf Hf O O O O O O O O Hf O Hf O O O O O Hf O Hf O Hf O O O O O Hf Hf O O Hf Hf O O O O O Hf Hf O O O O Hf Hf O O O O Hf Hf O O O O Hf Hf O O Hf Hf O Hf Hf O O O Hf O O O V O O V V O V O O V O O V O O O O O W O O W O O O O O", "tags": "00000101101101110010101010110010110000110110010101101101111000011010010022122212111111222121212112212111221211122211112212211211122222211221221111111111111111111111111111111", "positions_angstrom": [[2.89, 8.423, 5.67], [7.888, 6.806, 6.018], [8.286, 2.009, 6.996], [9.665, 8.575, 5.522], [4.387, 8.602, 5.094], [7.178, 0.92, 10.799], [6.776, 9.222, 8.551], [4.317, 3.705, 9.44], [6.568, 6.985, 14.775], [8.072, 8.752, 7.687], [3.066, 8.184, 15.73], [2.339, 4.787, 13.297], [1.938, 3.24, 6.737], [6.775, 10.316, 9.696], [3.258, 7.091, 14.522], [7.882, 4.575, 9.069], [1.843, 8.073, 8.211], [3.144, 2.26, 6.257], [7.433, 6.163, 15.865], [1.388, 6.0, 6.212], [6.406, 2.271, 10.368], [4.971, 0.527, 5.505], [10.201, 8.523, 15.714], [1.742, 9.541, 5.312], [7.008, 5.435, 10.11], [8.966, 5.626, 8.206], [7.867, 4.435, 13.41], [7.147, 3.512, 14.557], [0.643, 9.047, 7.67], [0.4, 2.81, 6.433], [9.741, 2.051, 9.882], [2.182, 4.626, 5.974], [4.505, 6.55, 10.544], [0.261, 2.449, 11.013], [7.006, 9.18, 5.26], [5.868, 2.868, 5.949], [1.496, 6.551, 7.743], [10.315, 5.756, 5.914], [2.898, 6.76, 10.638], [8.136, 9.068, 13.755], [8.16, 8.385, 6.093], [5.754, 1.189, 13.478], [4.248, 0.905, 13.021], [10.125, 0.452, 6.042], [8.85, 5.644, 6.583], [8.905, 3.417, 9.512], [0.329, 9.528, 6.132], [2.301, 7.975, 9.736], [4.987, 1.571, 8.008], [6.777, 0.636, 12.338], [2.384, 7.121, 12.109], [9.874, 1.693, 7.014], [8.754, 1.021, 10.64], [4.158, 1.172, 10.295], [2.157, 7.042, 5.234], [6.375, 7.848, 9.313], [6.105, 6.761, 10.433], [2.276, 5.333, 10.173], [5.332, 8.944, 13.456], [5.635, 9.435, 7.424], [4.702, 1.822, 6.416], [6.578, 3.609, 8.31], [3.113, 8.473, 7.287], [2.218, 6.367, 13.526], [6.104, 0.525, 14.92], [1.97, 3.516, 8.322], [2.738, 3.865, 9.722], [10.328, 1.296, 8.499], [8.047, 4.34, 6.119], [5.068, 2.272, 9.452], [7.188, 3.207, 6.841], [5.518, 9.542, 5.811], [3.299, 1.963, 23.11], [10.298, 0.493, 24.503], [9.937, 3.02, 16.429], [6.794, 1.962, 23.114], [5.043, 4.45, 24.879], [5.049, 6.891, 24.93], [4.56, 6.788, 18.537], [5.05, 9.7, 24.876], [8.467, 3.89, 17.728], [0.262, 1.155, 15.692], [5.738, 4.556, 18.806], [3.44, 9.714, 20.822], [6.619, 8.56, 19.064], [10.022, 10.047, 17.128], [10.295, 4.491, 22.922], [10.293, 7.214, 23.117], [10.304, 9.742, 22.918], [2.41, 9.59, 15.089], [1.551, 9.697, 24.874], [0.366, 6.407, 16.533], [3.296, 4.491, 22.924], [4.756, 2.16, 19.682], [10.296, 1.965, 23.116], [6.876, 4.298, 20.807], [3.362, 2.608, 18.382], [3.296, 7.212, 23.12], [8.544, 4.45, 24.878], [6.92, 2.609, 19.34], [6.801, 7.21, 23.111], [1.754, 1.586, 18.833], [8.322, 7.309, 19.04], [1.534, 8.948, 21.109], [1.55, 1.638, 24.926], [3.299, 0.492, 24.501], [1.105, 3.366, 12.577], [8.542, 6.895, 24.937], [4.508, 8.464, 16.417], [6.019, 2.468, 16.939], [8.311, 0.439, 20.492], [3.302, 9.737, 22.919], [6.797, 5.744, 24.506], [8.545, 3.08, 23.405], [5.04, 8.533, 21.342], [9.615, 9.115, 18.832], [2.965, 1.135, 20.41], [0.685, 4.504, 16.486], [6.795, 0.495, 24.505], [8.546, 8.33, 23.402], [8.556, 3.269, 21.186], [1.544, 4.447, 24.878], [8.55, 9.703, 24.87], [5.079, 3.338, 21.221], [8.994, 2.094, 19.604], [1.546, 8.328, 23.402], [8.561, 8.436, 21.158], [1.312, -0.009, 17.815], [8.686, 1.197, 17.563], [5.044, 1.643, 24.932], [5.046, 3.082, 23.404], [5.049, 8.328, 23.403], [1.54, 6.889, 24.932], [6.797, 9.74, 22.921], [10.292, 5.743, 24.508], [6.758, 9.614, 20.821], [0.133, 2.664, 18.319], [1.547, 3.08, 23.402], [3.294, 5.742, 24.51], [0.227, 1.109, 20.283], [8.544, 1.643, 24.932], [6.798, 4.488, 22.923], [10.179, 9.732, 20.758], [8.013, 9.69, 16.325], [2.006, 7.502, 16.733], [6.749, 4.625, 15.759], [9.469, 5.159, 13.414], [9.937, 6.568, 18.19], [5.898, 0.118, 17.688], [1.896, 0.79, 14.965], [6.641, 8.079, 13.416], [9.081, 6.884, 12.87], [4.959, 8.255, 18.16], [3.745, 9.188, 18.917], [10.283, 3.782, 14.222], [6.728, 3.768, 17.728], [1.785, 1.62, 13.347], [5.338, 0.443, 20.505], [3.097, 1.14, 11.673], [0.26, 9.295, 12.987], [6.643, 7.262, 11.88], [7.706, 5.938, 20.251], [5.94, 2.788, 13.779], [2.603, 2.962, 11.115], [9.804, 8.244, 13.901], [8.993, 6.032, 15.383], [7.287, 6.682, 17.35], [7.028, 0.661, 16.522], [0.677, 6.627, 14.16], [10.228, 4.861, 11.978], [2.921, 1.654, 15.778], [8.119, 2.443, 15.297], [2.248, 10.363, 11.38]]}, "run_times": ["melt and quench of 2 cells with the learned potential PET-MAD, 64 runs (173 atoms): 3,516 to 6,441 s each on 4 vCPUs (AMD EPYC).", "r²SCAN relaxation, 128 runs (173 atoms): 107 to 1,546 s each on 16 vCPUs (AMD EPYC, Intel Xeon).", "HSE06 single point, 4 runs (173 atoms): 647 to 3,188 s each on 16 vCPUs (AMD EPYC, Intel Xeon)."]}